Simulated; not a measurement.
{"conductor": "RuAl (CsCl type)", "boundary": "Σ5 (310)[001] symmetric tilt boundary", "disorientation_deg": 36.9, "guest": "Ta in place of Al", "series": ["The resistance that guests add to the Σ5 (310)[001] symmetric tilt boundary of RuAl (CsCl type)", "The resistance that Ta adds to conductors' grain boundaries"], "method": "Landauer transmission at zero bias between two semi-infinite perfect crystals, from plane-wave PAW DFT in our DFT code, in r²SCAN, PBEsol and LAK (the meta-GGA of Lebeda, Aschebrock and Kümmel), all on one structure. The junction's potential comes from a slab of 102 atoms, with about 15 Å or more of each crystal, k-points that span 38 Å or more, a Gaussian smearing of 0.1 eV and no search for lower electronic states. Each crystal's potential comes from a bulk run of its own. The plane waves fade out smoothly around 450 eV in r²SCAN, 360 eV in PBEsol and 570 eV in LAK. The conductance per area, G, is averaged over the electrons' energies at 300 K, with the atoms at rest, and is summed over 541 inequivalent k-points in r²SCAN, which the program refined. With G₁ and G₂ the perfect crystals' ballistic conductances, the specific resistance is 1/G − (1/G₁ + 1/G₂)/2, a formula that takes the arriving electrons' directions to be randomised. 1 fΩ m² is 10⁻¹⁵ Ω m². Those sizes and methods are of the cell with 3.55 guests per nm². The clean boundary has the same cutoffs, in its own repeat.", "structure_found_by": "The clean boundary is flat, ordered and at 0 K. 759 trials on interatomic potentials, ranked by the learned potential PET-MAD, proposed its forms, at the crystal's own composition. r²SCAN relaxed the best in a periodic bicrystal, whose boundaries are about 13 Å apart, and this is the lowest that ended soundly, or the simplest that ties with it. It was then set between two perfect crystals at r²SCAN's lattice, which were held at the offset of that bicrystal's grains, and r²SCAN relaxed the 18 Å between them again, in a slab with about 7 Å or more of each. At 1.18 guests per nm², a learned potential proposed the guest's sites, r²SCAN relaxed 6 of them, and the lowest sound one was taken. Each denser cell starts from that site in a smaller repeat, with no new search, so it needn't be the lowest form at its coverage, and whether it would form wasn't calculated. Every cell was relaxed as a bicrystal with guests at one of its two boundaries, whose grains could part and slide, and then between perfect crystals as the clean one was. The guests are an ordered array, and not a random one. The dilute guest had no moment over 0.1 μB, so no cell has spin.", "tests": "On 15 ordered grain boundaries in 11 conductors, 25 Å of each crystal in the slab changed the resistance by at most 0.5%. Relaxing a region about 10 Å thicker around each of those boundaries changed its resistance by at most 2%. As a second code, SIESTA with TBtrans repeated 200 of our smaller ordered boundaries in PBEsol, on the same structures and by the same formula. Of those, 95 had a guest, and 183 were drawn at random. It gave no result on 2 more. Our DFT code's whole resistance differed from SIESTA's by a median 1.3%, and by at most 20%. In seven null tests, in which the guest was the host's own atom in a shaken supercell, the resistance came within 1.5% of the clean boundary's, and our margin for a real change is twice that. Without the refined run, what the guests add in the main method moved by a median 0.2% of the clean boundary's resistance, and by at most 3%, in 51 cells of 19 cases. A null test at copper's coherent twin was then 3.6% off, so without that run the margin is 7% at a boundary that reflects under a tenth.", "lab_check": "We found no usable measurement of what a known amount of an impurity adds to a boundary's resistance. On elemental metals' clean boundaries this method missed its lab check, as in earlier studies, since real polycrystals resisted up to several times as much.", "the_dilute_site": {"about": "In r²SCAN, PBEsol and RPBE, on r²SCAN's structures, scaled to each method's lattice, at a fixed length and at 0 K. A negative energy favours the boundary over the guest's lowest such site in the bulk. In 20 tests, twice the area moved such an energy by about 0.04 eV on average (3 to 6% of the mean size), and by 0.2 eV at most. The lab check above isn't of these energies.", "sort": "in place of Al", "distance_from_the_boundary's_plane_A": 3.29, "segregation_energy_eV": {"r²SCAN": 0.32, "PBEsol": 0.29, "RPBE": 0.28}}, "by_coverage": [{"guests_per_nm2": 1.18, "guests'_spacing_along_their_rows_and_between_those_A": [8.9, 9.5], "doubts": ["Some of these results are doubtful; see the notes after them."], "results": {"r²SCAN": {"specific_resistance_fOhm_m2": 2.42, "conductance_per_fOhm_m2": 0.3137, "perfect_crystal's_ballistic_conductance_per_fOhm_m2": 1.31, "percent_of_channels_reflected": 76.0, "program's_estimate_of_the_k_sum's_error_in_the_conductance_percent": 0.7}, "PBEsol": {"specific_resistance_fOhm_m2": 2.29, "conductance_per_fOhm_m2": 0.3279, "perfect_crystal's_ballistic_conductance_per_fOhm_m2": 1.31, "percent_of_channels_reflected": 75.0, "program's_estimate_of_the_k_sum's_error_in_the_conductance_percent": 0.7}, "LAK": {"specific_resistance_fOhm_m2": 2.59, "conductance_per_fOhm_m2": 0.2976, "perfect_crystal's_ballistic_conductance_per_fOhm_m2": 1.3, "percent_of_channels_reflected": 77.1, "program's_estimate_of_the_k_sum's_error_in_the_conductance_percent": 0.8}}, "clean_boundary's_specific_resistance_fOhm_m2": {"r²SCAN": 2.39, "PBEsol": 2.24, "LAK": 2.57}, "added_resistance_fOhm_m2": {"r²SCAN": 0.03, "PBEsol": 0.04, "LAK": 0.02}, "added_as_percent_of_the_clean": {"r²SCAN": 1, "PBEsol": 2, "LAK": 1}, "agreement": "The change is within our margin of 3% in every method.", "in_r²SCAN": {"guest's_neighbours_within_1.25_times_its_shortest_bonds_A": {"Ru": [2.58, 2.58, 2.61, 2.61, 2.61, 2.61, 2.78, 2.78], "Al": [2.86, 2.96, 2.98, 3.0, 3.0, 3.05]}, "widening_over_the_clean_boundary_A": 0.05, "grains'_slide_from_the_start_A": 0.01, "largest_change_in_a_distance_under_3.5_A_from_the_start_A": 0.02, "guest's_Bader_charge_e": 1.42}, "notes_on_the_results": {"doubts": ["In r²SCAN and PBEsol and LAK this cell or the clean one lacks the second, refined self-consistent run, so their difference is less sure.", "In the transmission's longer slab r²SCAN leaves a force of 0.12 eV/Å on a relaxed atom."]}}, {"guests_per_nm2": 3.55, "guests'_spacing_along_their_rows_and_between_those_A": [3.0, 9.4], "doubts": ["Some of these results are doubtful; see the notes after them."], "results": {"r²SCAN": {"specific_resistance_fOhm_m2": 2.52, "conductance_per_fOhm_m2": 0.3047, "perfect_crystal's_ballistic_conductance_per_fOhm_m2": 1.3, "percent_of_channels_reflected": 76.6, "program's_estimate_of_the_k_sum's_error_in_the_conductance_percent": 0.8}, "PBEsol": {"specific_resistance_fOhm_m2": 2.39, "conductance_per_fOhm_m2": 0.3171, "perfect_crystal's_ballistic_conductance_per_fOhm_m2": 1.31, "percent_of_channels_reflected": 75.8, "program's_estimate_of_the_k_sum's_error_in_the_conductance_percent": 0.9}, "LAK": {"specific_resistance_fOhm_m2": 2.68, "conductance_per_fOhm_m2": 0.2901, "perfect_crystal's_ballistic_conductance_per_fOhm_m2": 1.3, "percent_of_channels_reflected": 77.7, "program's_estimate_of_the_k_sum's_error_in_the_conductance_percent": 0.8}}, "clean_boundary's_specific_resistance_fOhm_m2": {"r²SCAN": 2.39, "PBEsol": 2.24, "LAK": 2.57}, "added_resistance_fOhm_m2": {"r²SCAN": 0.12, "PBEsol": 0.15, "LAK": 0.11}, "added_as_percent_of_the_clean": {"r²SCAN": 5, "PBEsol": 7, "LAK": 4}, "agreement": "All 3 methods with a value have it raise the resistance, by 4% to 7%.", "in_r²SCAN": {"guest's_neighbours_within_1.25_times_its_shortest_bonds_A": {"Ru": [2.59, 2.59, 2.62, 2.62, 2.62, 2.62, 2.77, 2.77], "Al": [2.88, 3.0, 3.02, 3.06], "Ta": [2.98, 2.98]}, "widening_over_the_clean_boundary_A": 0.13, "grains'_slide_from_the_start_A": 0.05, "largest_change_in_a_distance_under_3.5_A_from_the_start_A": 0.12, "guest's_Bader_charge_e": 1.4}, "notes_on_the_results": {"doubts": ["In r²SCAN and PBEsol and LAK this cell or the clean one lacks the second, refined self-consistent run, so their difference is less sure.", "In the transmission's longer slab r²SCAN leaves a force of 0.12 eV/Å on a relaxed atom."]}}], "the_boundary": {"about": "In r²SCAN, for the clean boundary in the periodic bicrystal. A bond joins unlike atoms within 3.23 Å. An atom is disturbed if its neighbours lie, as a root mean square, over a tenth of the shortest bond from their places in either grain.", "lattice_constants_A": [2.983, 2.983, 2.983], "energy_J_m2": 1.424, "excess_volume_A3_per_A2": 0.25, "repeat's_area_A2": 28.1, "the_boundary's_plane_is": "no mirror or glide plane", "disturbed_atoms_per_nm2": 42.6, "net_bonds_missing_per_nm2": 21.3, "shortest_distances_A": {"bicrystal": {"Al–Al": 2.65, "Al–Ru": 2.41, "Ru–Ru": 2.57}, "bulk": {"Al–Al": 2.98, "Al–Ru": 2.58, "Ru–Ru": 2.98}}}, "structure_at_3.55_guests_per_nm2": {"guest's_place_among_the_atoms_between_counted_from_0": 12, "repeat_in_the_plane_A": [[2.983, 0.0, 0.0], [0.0, 9.4332, 0.0]], "lower_crystal": {"fills_the_heights_below_A": 3.117, "vectors_A": [[2.983, 0.0, 0.0], [0.0, 9.4332, 0.0], [0.0, -2.83, 0.9433]], "atoms_A": [["Ru", -1.49, 6.682, 4.532], ["Al", 0.001, 5.739, 6.419]]}, "atoms_between_A": [["Al", 0.001, 4.787, 3.599], ["Ru", 1.493, 0.086, 3.569], ["Al", 0.001, 1.966, 4.546], ["Ru", 1.493, 6.684, 4.527], ["Al", 0.001, 8.586, 5.429], ["Ru", 1.493, 3.85, 5.505], ["Al", 0.001, 5.75, 6.381], ["Ru", 1.493, 0.995, 6.438], ["Al", 0.001, 2.822, 7.377], ["Ru", 1.493, 7.641, 7.361], ["Ru", 1.493, 4.751, 8.282], ["Al", 0.001, 0.113, 8.334], ["Ta", 0.001, 6.633, 9.263], ["Ru", 1.493, 1.969, 9.366], ["Al", 0.001, 3.879, 10.098], ["Ru", 1.493, 8.537, 10.272], ["Al", 0.001, 0.888, 11.095], ["Ru", 1.493, 5.641, 11.378], ["Al", 0.001, 7.694, 12.072], ["Ru", 0.001, 2.945, 12.341], ["Ru", 1.493, 0.804, 13.232], ["Al", 0.001, 5.392, 13.476], ["Ru", 1.493, 3.563, 14.332], ["Al", 0.001, 8.492, 14.577], ["Ru", 1.492, 6.517, 15.178], ["Al", 0.001, 1.737, 15.273], ["Al", 0.001, 4.665, 16.257], ["Ru", 1.492, 9.378, 16.294], ["Ru", 1.492, 2.768, 17.143], ["Al", 0.001, 7.452, 17.159], ["Ru", 1.492, 5.608, 18.119], ["Al", 0.001, 0.913, 18.159], ["Al", 0.001, 3.714, 19.042], ["Ru", 1.492, 8.429, 19.052], ["Al", 0.001, 6.545, 20.009], ["Ru", 1.492, 1.841, 20.018], ["Al", 0.001, 9.375, 20.942], ["Ru", 1.492, 4.655, 20.949]], "upper_crystal": {"fills_the_heights_above_A": 21.42, "vectors_A": [[-2.983, 0.0, 0.0], [0.0, -9.4332, 0.0], [0.0, 2.83, 0.9433]], "atoms_A": [["Ru", 1.492, 2.776, 17.175], ["Al", 0.001, 3.72, 19.062]]}}, "notes_on_the_results": {"doubts": ["In r²SCAN the guest hardly binds to this boundary, if at all, so it wouldn't gather there. Its site lies 3.3 Å from the plane, inside a grain."]}, "run_times": ["r²SCAN relaxation between two leads, in our DFT code (66 atoms): 15 s on one H200.", "r²SCAN relaxation of a bicrystal and its third vector, in our DFT code (156 atoms): 106 s on 32 vCPUs (AMD EPYC).", "r²SCAN relaxation of a bicrystal and its third vector, in our DFT code (156 atoms): 15 s on one H200.", "r²SCAN relaxation between two leads, in our DFT code, 2 runs (66 to 198 atoms): 60 to 407 s each on 32 vCPUs (AMD EPYC, AMD EPYC 9755).", "r²SCAN transmission in our DFT code, 3 runs (102 to 306 atoms): 42 to 283 s each on one H100.", "PBEsol transmission in our DFT code (306 atoms): 237 s on one H100.", "LAK transmission in our DFT code, 2 runs (102 to 306 atoms): 71 to 332 s each on one H100.", "PBEsol transmission in our DFT code, 2 runs (102 atoms): 696 to 742 s each on 32 vCPUs (Intel Xeon).", "LAK transmission in our DFT code (102 atoms): 1,128 s on 32 vCPUs (Intel Xeon).", "r²SCAN relaxation of a bicrystal and its third vector, in our DFT code, 2 runs (52 atoms): 48 to 87 s each on 16 vCPUs (AMD EPYC, Intel Xeon 6975P-C)."]}